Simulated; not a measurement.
{"formula": "MnCr2Se4", "space_group": "C2/m", "property": "phonon spectrum", "method": {"name": "harmonic phonons by finite displacements in r²SCAN", "program": "The DFT code for the forces and phonopy 4.13 for the interpolation, with our own scripts for the force constants and sums", "known_error": "In our tests of r²SCAN on magnetic insulators, mostly with a U, the highest optical frequency at Γ, without any longitudinal shift, was typically 1% from the measured one and at worst 35% (17 crystals), and the entropy, which lacks the spins' part, up to 22% too low (4)."}, "notes": ["The force constants are from frozen waves at 14 distinct wavevectors, on a superlattice that is at least 12 Å across.", "Its magnetic state has less symmetry than its space group, as has any distortion that comes with it, which can split modes, and where it makes two kinds of one named point, the softer is listed.", "The LO–TO splitting is from Born charges and ε∞ found by perturbation theory with PBEsol+U, on the crystal as relaxed in PBEsol+U, with a U of 2.8 eV on Cr and 3.9 eV on Mn, so the longitudinal modes and the highest frequency are less sure than the rest.", "The optical frequencies at Γ are without the shift of the longitudinal modes.", "The sums over the modes are given whether or not the crystal survives to each temperature, and leave out anharmonicity, thermal expansion and the spins' part.", "An instability between the calculated wavevectors could be missed, as could a weak one to a uniform strain.", "The Debye temperature is that of a Debye spectrum with the same mean frequency, and can lie far from the usual one, which rests on the sound waves.", "The dispersion's lines are in the reciprocal axes of the conventional cell, and run from Γ up to the wave that doubles the primitive cell. A point with * is interpolated, which is least sure for the lowest branches, and can make a real mode imaginary. At ζ = 0 the longitudinal modes have their shift for that direction.", "Wavevectors q are in the reciprocal axes of the conventional cell.", "The remaining notes are on the crystal's structure and ground state.", "A real form can lie above another if it is made at high pressure or temperature. DFT can also misrank two forms, as r²SCAN puts rutile above anatase, and hcp Co above bcc.", "r²SCAN can choose the wrong magnetic order, or give one to a crystal that really has none."], "caution": "The crystal's structure or ground state is in some doubt; see the notes after the results.", "values": {"has_imaginary_modes": false, "highest_frequency_cm-1": 286, "optical_frequencies_at_gamma_cm-1": [97, 108, 116, 124, 140, 147, 148, 156, 165, 168, 186, 205, 235, 240, 245, 248, 272, 281], "highest_longitudinal_frequency_at_gamma_cm-1": 283, "frequencies_at_zone_boundary_cm-1": {"q = (1, 0, 0)": [47, 53, 81, 82, 91, 123, 127, 136, 141, 147, 154, 158, 179, 187, 204, 238, 245, 248, 249, 277, 286], "q = (1, 0, 1/2)": [48, 59, 81, 86, 99, 102, 116, 120, 148, 152, 162, 168, 180, 185, 200, 235, 240, 244, 251, 270, 277], "q = (0, 0, 1/2)": [58, 69, 76, 79, 112, 113, 114, 125, 147, 150, 156, 164, 179, 186, 195, 236, 238, 246, 255, 275, 284], "q = (1/2, 1/2, 1/2)": [91, 103, 107, 114, 122, 126, 127, 142, 150, 150, 167, 170, 180, 187, 198, 231, 235, 236, 241, 275, 278], "q = (1/2, 1/2, 0)": [96, 97, 102, 115, 125, 128, 135, 140, 149, 161, 169, 176, 179, 186, 191, 232, 239, 240, 249, 258, 265]}, "dispersion_cm-1": {"(ζ, 0, 0)": {"ζ = 0": [0, 0, 0, 97, 108, 116, 124, 142, 148, 150, 156, 166, 178, 186, 222, 235, 240, 246, 247, 272, 283], "ζ = 1/4*": [16, 17, 28, 95, 109, 117, 122, 140, 147, 151, 156, 166, 178, 186, 219, 236, 242, 246, 248, 273, 284], "ζ = 1/2": [30, 33, 53, 90, 108, 120, 120, 137, 145, 151, 157, 164, 177, 187, 212, 237, 243, 247, 248, 275, 285], "ζ = 3/4*": [42, 47, 73, 84, 97, 122, 125, 135, 142, 149, 158, 159, 177, 188, 206, 238, 245, 248, 249, 277, 286], "ζ = 1": [47, 53, 81, 82, 91, 123, 127, 136, 141, 147, 154, 158, 179, 187, 204, 238, 245, 248, 249, 277, 286]}, "(0, ζ, 0)": {"ζ = 0": [0, 0, 0, 100, 108, 116, 124, 140, 147, 148, 165, 165, 168, 186, 205, 236, 240, 245, 265, 272, 281], "ζ = 1/4*": [52, 64, 99, 105, 113, 132, 133, 138, 148, 157, 160, 162, 166, 191, 200, 234, 239, 254, 258, 260, 275], "ζ = 1/2": [96, 98, 101, 116, 124, 129, 130, 144, 149, 160, 168, 173, 185, 187, 187, 232, 238, 242, 249, 258, 265], "ζ = 3/4*": [65, 83, 91, 99, 115, 120, 132, 137, 155, 159, 161, 171, 176, 184, 188, 236, 239, 249, 255, 260, 262], "ζ = 1": [47, 53, 81, 82, 91, 123, 127, 136, 141, 147, 154, 158, 179, 187, 204, 238, 245, 248, 249, 277, 286]}, "(0, 0, ζ)": {"ζ = 0": [0, 0, 0, 97, 108, 116, 125, 142, 148, 149, 156, 165, 169, 186, 206, 235, 240, 247, 262, 272, 282], "ζ = 1/8*": [20, 21, 34, 96, 104, 116, 124, 141, 148, 148, 156, 167, 171, 186, 203, 236, 239, 247, 262, 273, 282], "ζ = 1/4*": [38, 41, 64, 93, 94, 114, 126, 133, 148, 149, 156, 168, 176, 186, 199, 236, 236, 247, 261, 274, 282], "ζ = 3/8*": [52, 58, 78, 86, 97, 113, 120, 129, 147, 150, 156, 166, 179, 185, 196, 235, 237, 246, 257, 275, 283], "ζ = 1/2": [58, 69, 76, 79, 112, 113, 114, 125, 147, 150, 156, 164, 179, 186, 195, 236, 238, 246, 255, 275, 284]}}, "density_of_states": {"bin_width_cm-1": 20, "percent_of_modes": [0, 1, 2, 4, 8, 10, 11, 12, 12, 10, 1, 9, 10, 8, 1]}, "mean_frequency_cm-1": 168, "mean_frequency_by_element_cm-1": {"Mn": 135, "Cr": 219, "Se": 152}, "debye_temperature_of_the_mean_frequency_K": 323, "widest_gap_cm-1": 9, "branch_groups": [{"branches": 15, "range_cm-1": [0, 222], "kinetic_energy_percent": {"Se": 71, "Mn": 19, "Cr": 10}}, {"branches": 6, "range_cm-1": [231, 286], "kinetic_energy_percent": {"Cr": 75, "Se": 23}}], "zero_point_energy_meV_per_atom": 31.3, "vibrational_free_energy_meV_per_atom": {"50 K": 31, "100 K": 27, "200 K": 9, "298 K": -20, "600 K": -152, "1000 K": -387}, "vibrational_entropy_J_per_K_mol_atoms": {"50 K": 2.9, "100 K": 10.6, "200 K": 23.9, "298 K": 32.9, "600 K": 49.8, "1000 K": 62.4}, "isochoric_heat_capacity_J_per_K_mol_atoms": {"50 K": 6.6, "100 K": 15.7, "200 K": 21.8, "298 K": 23.5, "600 K": 24.6, "1000 K": 24.8}, "isochoric_specific_heat_at_298_K_J_per_g_K": 0.346, "mean_on_site_force_constant_N_per_m": {"Mn": 65, "Cr": 159, "Se": 119}, "rms_displacement_along_one_axis_at_298_K_Å": {"Mn": 0.105, "Cr": 0.081, "Se": 0.085}, "rms_displacement_along_one_axis_at_0_K_Å": {"Mn": 0.051, "Cr": 0.042, "Se": 0.041}, "rms_displacement_by_axis_at_298_K_Å": {"Mn": {"a": 0.101, "b": 0.109, "c": 0.112}, "Cr": {"a": 0.086, "b": 0.078, "c": 0.077}, "Se": {"a": 0.089, "b": 0.082, "c": 0.082}}}, "structure": {"cell": {"a": 13.728, "b": 3.69, "c": 6.399, "beta": 117.77}, "sites": [["Mn", "2a", 0, 0, 0], ["Cr", "4i", 0.2565, 0, 0.2681], ["Se", "4i", 0.132, 0, 0.461], ["Se", "4i", 0.3635, 0, 0.0272]], "relaxed_in": "r²SCAN", "starting_structure": "a calculated one from the Materials Project"}, "ground_state": {"method": "r²SCAN", "program": "dft", "energy_above_hull_meV_per_atom": 27, "magnetic_order": "antiferromagnetic"}, "notes_on_the_results": {"notes": ["The zone's boundary is listed only where a wave doubles the cell. The softest mode there has 70% of its kinetic energy on Se and 30% on Cr, and moves the atoms mostly along b.", "The forces are those of its calculated antiferromagnetic order at 0 K.", "The remaining notes are on the crystal's structure and ground state.", "The crystal lies 27 meV per atom above another structure of this formula, one built by analogy with a form of MnCr₂S₄, in space group Fd-3m.", "A non-collinear magnetic order, of which none was calculated, is likely to be lower.", "In its magnetic order, a distortion shifts atoms by up to 0.03 Å, which is averaged out in the structure that is given.", "Without a U, the gap in r²SCAN of a compound with moments on an open d shell can be several times too narrow."]}, "run_times": {"this_property": ["r²SCAN single point, 71 runs (spin-polarised): from 30 s (14 atoms, 192 k-points) to 2.9 min (28 atoms, 96 k-points) on 16 vCPUs (AMD EPYC), summing to 98 min.", "r²SCAN single point, 176 runs (spin-polarised): from 56 s (28 atoms, 96 k-points) to 3.6 min (56 atoms, 48 k-points) on 16 vCPUs, summing to 6.5 h.", "PBEsol+U single point, 3 runs (14 atoms, spin-polarised): from 7 s (24 k-points, light settings) to 10 s (30 k-points) on 4 vCPUs (AMD EPYC), summing to 26 s.", "PBEsol+U single point, 2 runs (14 atoms, spin-polarised): 20 s (120 k-points) and 21 s (192 k-points) on 16 vCPUs (AMD EPYC).", "PBEsol+U relaxation (14 atoms, 72 k-points, spin-polarised, 5 steps): 20 s on 16 vCPUs (AMD EPYC).", "PBEsol+U search for the lowest filling of the orbitals (14 atoms, 8 k-points, spin-polarised, light settings): 31 s on 4 vCPUs (AMD EPYC).", "PBEsol+U single point with band energies, 4 runs (14 atoms, 120 k-points, spin-polarised): from 21 s (bands at 10 k-points) to 59 s (bands at 151 k-points) on 16 vCPUs (AMD EPYC), summing to 2.2 min.", "PBEsol+U DFPT permittivity and Born charges with their ground state (14 atoms, 120 k-points, 1,296-point k-mesh for the field's response in a reduced basis, spin-polarised): 18 min on 32 vCPUs (Intel Xeon).", "phonopy, phonon spectrum and thermal properties from given force constants (7 atoms): 4 s on 4 vCPUs (AMD EPYC).", "phonopy, phonon density of states from given force constants (7 atoms): 3 s on 4 vCPUs (AMD EPYC).", "phonopy, phonon dispersion from given force constants (7 atoms): 2 s on 4 vCPUs (AMD EPYC).", "Together these used 141 vCPU-hours."]}}